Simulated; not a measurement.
{"formula": "Ba2Pt4SnAs3", "space_group": "P-4m2", "property": "relaxed structure and formation energy", "method": {"name": "r²SCAN", "program": "our DFT code", "known_error": "On compounds other than oxides and halides in our tests, it missed measured formation enthalpies by 0.06 eV per atom and volumes by 1.6% on average. Its competing phases and elements may have used any of our builds. Put on one zero, their energies agreed within 0.13 meV per atom in nine of ten, but about one magnetic run in fifty ended in another state."}, "notes": ["A learned potential took the relaxation's first steps, and DFT finished it. No distortion of lower symmetry was looked for, except any that an order of spins or orbitals brings, so the crystal may be unstable against one.", "The values with spin–orbit coupling rest on a further run, with no atom moved. All the others leave it out. In our tests on six compounds, our DFT code and VASP differed by 0.01 eV per atom on average in the coupling's effect on the formation energy.", "The hull is built from a list of measured and predicted phases of these elements, in the same method. Most of those were relaxed by a learned potential and then loosely by DFT, which in a few left the potential's cell as it was.", "In our tests the cohesive energies of 22 transition metals missed by 0.4 eV per atom on average, and a compound carries its elements' errors in proportion.", "The states at the Fermi level are averaged over about 0.1 eV.", "A label such as Pt1 counts that element's sites, in the structure's order.", "Our list of phases has no other structure of this formula, so none was compared.", "r²SCAN puts grey tin, the reference for Sn, about 0.1 eV per atom too far below white tin, the metal (against the real difference in Mehl et al., arXiv:2010.07168). So a metal's formation energy can be about 0.1 eV too high for each Sn atom, as our fit to measured intermetallics also finds, with a wide scatter. That changes its energy above the hull only where elemental Sn is a competing phase."], "values": {"formation_energy_eV_per_atom": -0.803, "energy_above_hull_meV_per_atom": 123, "cohesive_energy_eV_per_atom": 4.67, "band_gap_eV": 0.0, "states_at_fermi_level_per_eV_per_atom": 0.57, "unenhanced_sommerfeld_coefficient_mJ_per_K2_per_mol_of_atoms": 1.34, "density_g_per_cm3": 10.64, "volume_Å3_per_atom": 21.82, "magnetic_order": "none", "formation_energy_with_spin_orbit_eV_per_atom": -0.779, "band_gap_with_spin_orbit_eV": 0.0, "states_at_fermi_level_with_spin_orbit_per_eV_per_atom": 0.56, "dimensions_of_bonding": 3, "is_polar": false, "nearest_neighbours_Å": {"Pt–As": 2.59, "Pt–Sn": 2.66, "Ba–Pt": 3.4}, "neighbours": {"Ba": "8 Pt (4 at 3.40 and 4 at 3.51 Å), 7 As (6 at 3.50 and 1 at 3.73 Å) and 2 Sn at 3.50 Å", "Pt1 and Pt2": "4 As at 2.61 Å, 4 Pt at 3.26 Å and 4 Ba at 3.40 Å [PtAs₄ tetrahedron, angles 103 to 124°]", "Pt3": "3 As (1 at 2.59 and 2 at 2.66 Å), 2 Sn at 2.66 Å and 4 Ba at 3.51 Å", "Sn": "4 Pt at 2.66 Å, 4 As at 3.26 Å and 4 Ba at 3.50 Å", "As1": "4 Pt at 2.66 Å, 4 Sn at 3.26 Å and 4 Ba at 3.50 Å", "As2": "5 Pt (1 at 2.59 and 4 at 2.61 Å) and 5 Ba (4 at 3.50 and 1 at 3.73 Å)"}, "lowest_mixture_of_other_formulas": [{"formula": "BaPtAs", "space_group": "P2_13", "share_of_atoms": 0.5, "formation_energy_eV_per_atom": -1.157, "structure_is_from": "the Materials Project"}, {"formula": "BaPt4As6", "space_group": "C2/c", "share_of_atoms": 0.233, "formation_energy_eV_per_atom": -0.776, "structure_is_from": "the Materials Project"}, {"formula": "PtSn", "space_group": "P6_3/mmc", "share_of_atoms": 0.2, "formation_energy_eV_per_atom": -0.607, "structure_is_from": "the Materials Project"}, {"formula": "Ba2Pt8As", "space_group": "Amm2", "share_of_atoms": 0.067, "formation_energy_eV_per_atom": -0.677, "structure_is_by_analogy": true}], "energy_above_that_mixture_meV_per_atom": 123}, "structure": {"cell": {"a": 4.604, "c": 10.291}, "sites": [["Ba", "2g", 0, 0.5, 0.2437], ["Pt", "1a", 0, 0, 0], ["Pt", "1b", 0.5, 0.5, 0], ["Pt", "2g", 0, 0.5, 0.6293], ["Sn", "1c", 0.5, 0.5, 0.5], ["As", "1d", 0, 0, 0.5], ["As", "2g", 0, 0.5, 0.8808]], "relaxed_in": "r²SCAN", "before_relaxation": {"source": "a calculated one from the Alexandria database", "space_group": "P-4m2", "cell": {"a": 4.614, "c": 10.49}, "sites": [["Ba", "2g", 0, 0.5, 0.2425], ["Pt", "1a", 0, 0, 0], ["Pt", "1b", 0.5, 0.5, 0], ["Pt", "2g", 0, 0.5, 0.6321], ["Sn", "1c", 0.5, 0.5, 0.5], ["As", "1d", 0, 0, 0.5], ["As", "2g", 0, 0.5, 0.8797]]}}, "notes_on_the_results": {"notes": ["Through its 7 As, Ba shares faces with 2 Ba and 4 Pt, edges with 6 Ba, 5 Pt and 2 Sn, and corners with 8 Ba, 11 Pt and 4 Sn. Through their 4 As, Pt1 and Pt2 each share faces with 4 Ba, edges with 4 Pt, and corners with 8 Ba and 8 Pt (Pt–As–Pt 118 to 124°). Through its 3 As, Pt3 shares edges with 5 Ba and 2 Sn, and corners with 3 Ba, 10 Pt (Pt–As–Pt 105 to 120°) and 4 Sn. Through its 4 As, Sn shares edges with 4 Ba, 4 Pt and 4 Sn, and corners with 8 Ba, 8 Pt and 4 Sn (Sn–As–Sn 180°).", "The formation energy is relative to bcc Ba, fcc Pt, grey Sn and black As (not its usual form).", "No lower state came from starting with parallel or opposed spins."]}, "run_times": {"relaxation_and_ground_state": ["The learned potential PET-MAD, first guess at the structure, which DFT may not use (10 atoms): 18 s on 4 vCPUs (AMD EPYC).", "Our DFT code, r²SCAN single point, 8 runs: from 14 s (10 atoms, 144 k-points, light settings) to 1.7 min (20 atoms, 72 k-points, spin-polarised, light settings) on 4 vCPUs (Intel Xeon), summing to 5.6 min.", "Our DFT code, r²SCAN single point, 2 runs (20 atoms, 72 k-points, spin-polarised, light settings): 45 to 75 s each on 16 vCPUs (Intel Xeon).", "Our DFT code, r²SCAN relaxation (10 atoms, 192 k-points, 4 steps): 18 s on 16 vCPUs (Intel Xeon).", "Our DFT code, r²SCAN single point with band energies (10 atoms, 196 k-points, bands at 121 k-points): 32 s on 16 vCPUs (Intel Xeon).", "Our DFT code, r²SCAN single point with density of states (10 atoms, 147 k-points, 1,176-point k-mesh for the density of states): 37 s on 16 vCPUs (Intel Xeon).", "Our DFT code, r²SCAN+SOC single point with density of states (10 atoms, 147 k-points, 1,176-point k-mesh for the density of states): 86 s on 16 vCPUs (Intel Xeon).", "Together these used 1.7 vCPU-hours."]}}